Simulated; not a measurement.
{"material": "Si/Si₀.₀₉₃₇₅Ge₀.₉₀₆₂₅ on Ge(001)", "family": "junctions of silicon, germanium and tin", "design": {"substrate": "Ge", "face": "001", "first": "Si", "second": "Si0.09375Ge0.90625"}, "junction": "Si/Si₀.₀₉₃₇₅Ge₀.₉₀₆₂₅ on Ge(001)", "substrate": "Ge", "face": "001", "method": "VASP. Each layer is strained to the substrate's lattice and relaxed in r²SCAN+rVV10. Its band edges are HSE06's, plus the shift that spin–orbit coupling gives the valence edge in r²SCAN. A superlattice of the two, relaxed in r²SCAN, lines them up. An alloy's conduction edge is the centre of its lowest unfolded valley. Its valence edge comes from the centre of its cell's three top levels, split again by the standard three-band formula, with its parents' calculated splitting under this strain and the cell's own strength of spin–orbit coupling.", "check_against_measurements": {"summary": "Against 19 measured junctions on (001), the barrier for holes missed by 0.10 eV on average, which passed narrowly. Most were measured by only one laboratory each, 17 have pure silicon as one side, and only three differ in tin, by up to 10%. The four barriers for electrons all join silicon to alloys with at most 35% germanium, so those in germanium-rich or tin alloys are unchecked, as are junctions of germanium with its tin alloys, the (110) face and the gaps.", "properties": {"barrier for holes": {"bar": "met", "least_change_taken_as_resolved": "0.2 eV"}, "barrier for electrons": {"bar": "missed, with only four measured junctions against the six needed, though those were 0.05 eV off on average", "least_change_taken_as_resolved": "0.2 eV"}}}, "limits": "The atoms are at rest and the interfaces abrupt. Each layer is taken as coherent and uniform, whether or not it could be grown so. This method's gaps are mostly too small, by up to about 0.3 eV in cubic III–V compounds, 0.5 in cubic II–VI ones and 0.9 in ZnO, so it can close a narrow gap that is really open. Against the centre of the top levels in cells of 256 atoms, in r²SCAN without spin–orbit coupling, an alloy's valence edge was mostly within 0.04 eV, but up to 0.12 too low in alloys of very unlike anions, whose highest, partly localised level lay up to 0.18 above it. The small cell also mixes the valleys, so the conduction edge can lie 0.3 eV above the cell's lowest level, and is then uncertain by about 0.1.", "definition": "A barrier is the step in energy that a carrier meets in passing from the first layer into the second, as the mean of the superlattice's two interfaces. For electrons it is the second layer's conduction edge less the first's, and for holes the first layer's valence edge less the second's.", "barriers_eV": {"HSE06": {"electrons": 0.774, "holes": -0.392}, "HSE06 with spin–orbit coupling": {"electrons": 0.774, "holes": -0.466}}, "alignment_as_calculated": "of type II, with electrons in the first layer and holes in the second, whose edges lie 0.00 eV apart (within the method's error of touching)", "first_layer": {"material": "Si", "cell": "four atoms", "unstrained_a_by_Vegards_law_A": 5.432, "mean_strain_in_plane_percent": 4.01, "strain_along_growth_axis_percent": -3.08, "mean_tensile_stress_in_plane_GPa": 6.6, "mean_bond_lengths_A": {"Si–Si": 2.392}, "band_gap_eV": {"HSE06": 0.469, "HSE06 with spin–orbit coupling": 0.469}, "HSE06_valleys_above_conduction_edge_eV": {"Δ": [0.65, 0.65, -0.0], "X": [0.78, 0.78, 0.22], "L": [1.11, 1.11, 1.11, 1.11], "Γ": [2.34]}, "r2SCAN_splitting_of_top_two_valence_bands_eV": 0.465, "structure_before_relaxing": {"cell_A": [[3.995, 0.0, 0.0], [0.0, 3.995, 0.0], [0.0, 0.0, 5.235]], "symbols": ["Si", "Si", "Si", "Si"], "positions_A": [[0.0, 0.0, 0.654], [1.998, 0.0, 1.963], [1.998, 1.998, 3.272], [0.0, 1.998, 4.58]]}, "structure_after_relaxing": {"cell_A": [[3.995, 0.0, 0.0], [0.0, 3.995, 0.0], [0.0, 0.0, 5.265]], "symbols": ["Si", "Si", "Si", "Si"], "positions_A": [[-0.0, 0.0, 0.658], [1.998, -0.0, 1.974], [1.998, 1.998, 3.29], [0.0, 1.998, 4.607]]}}, "second_layer": {"material": "Si0.09375Ge0.90625", "cell": "one special quasirandom structure of 32 atoms", "unstrained_a_by_Vegards_law_A": 5.63, "mean_strain_in_plane_percent": 0.36, "strain_along_growth_axis_percent": -0.31, "mean_tensile_stress_in_plane_GPa": 0.6, "mean_bond_lengths_A": {"Ge–Ge": 2.448, "Si–Ge": 2.411, "Si–Si": 2.372}, "band_gap_eV": {"HSE06": 0.851, "HSE06 with spin–orbit coupling": 0.776}, "HSE06_valleys_above_conduction_edge_eV": {"L": [0.03, 0.0, 0.0, 0.01], "Δ": [0.18, 0.18, 0.1], "Γ": [0.25], "X": [0.3, 0.33, 0.25]}, "splitting_of_top_two_valence_bands_from_its_parents_under_this_strain_eV": 0.033, "small_cells_own_highest_level_above_the_valence_edge_eV": 0.001, "structure_before_relaxing": {"cell_A": [[7.99, 0.0, 0.0], [0.0, 7.99, 0.0], [0.0, 0.0, 11.223]], "symbols": ["Si", "Si", "Ge", "Ge", "Ge", "Ge", "Ge", "Ge", "Ge", "Ge", "Ge", "Ge", "Ge", "Ge", "Ge", "Ge", "Ge", "Ge", "Si", "Ge", "Ge", "Ge", "Ge", "Ge", "Ge", "Ge", "Ge", "Ge", "Ge", "Ge", "Ge", "Ge"], "positions_A": [[0.0, 0.0, 0.701], [1.998, 0.0, 2.104], [1.998, 1.998, 3.507], [0.0, 1.998, 4.91], [0.0, 0.0, 6.313], [1.998, 0.0, 7.715], [1.998, 1.998, 9.118], [0.0, 1.998, 10.521], [0.0, 3.995, 0.701], [1.998, 3.995, 2.104], [1.998, 5.993, 3.507], [0.0, 5.993, 4.91], [0.0, 3.995, 6.313], [1.998, 3.995, 7.715], [1.998, 5.993, 9.118], [0.0, 5.993, 10.521], [3.995, 0.0, 0.701], [5.993, 0.0, 2.104], [5.993, 1.998, 3.507], [3.995, 1.998, 4.91], [3.995, 0.0, 6.313], [5.993, 0.0, 7.715], [5.993, 1.998, 9.118], [3.995, 1.998, 10.521], [3.995, 3.995, 0.701], [5.993, 3.995, 2.104], [5.993, 5.993, 3.507], [3.995, 5.993, 4.91], [3.995, 3.995, 6.313], [5.993, 3.995, 7.715], [5.993, 5.993, 9.118], [3.995, 5.993, 10.521]]}, "structure_after_relaxing": {"cell_A": [[7.99, 0.0, 0.0], [0.0, 7.99, 0.0], [0.0, 0.0, 11.225]], "symbols": ["Si", "Si", "Ge", "Ge", "Ge", "Ge", "Ge", "Ge", "Ge", "Ge", "Ge", "Ge", "Ge", "Ge", "Ge", "Ge", "Ge", "Ge", "Si", "Ge", "Ge", "Ge", "Ge", "Ge", "Ge", "Ge", "Ge", "Ge", "Ge", "Ge", "Ge", "Ge"], "positions_A": [[0.022, 0.004, 0.731], [1.971, 0.001, 2.083], [1.992, 1.967, 3.478], [-0.025, 1.993, 4.88], [-0.004, 0.005, 6.307], [1.998, 0.005, 7.711], [1.994, 1.994, 9.127], [0.006, 1.966, 10.554], [-0.004, 3.991, 0.708], [1.997, 3.995, 2.104], [1.992, 6.025, 3.478], [0.003, 5.996, 4.904], [-0.0, 3.99, 6.301], [1.993, 3.991, 7.716], [1.993, 5.997, 9.126], [0.001, 6.024, 10.56], [3.972, 0.005, 0.731], [6.02, 0.027, 2.105], [5.996, 1.992, 3.5], [4.018, 1.989, 4.874], [3.999, 0.005, 6.307], [5.993, 0.0, 7.717], [5.999, 1.989, 9.134], [3.992, 1.993, 10.53], [4.0, 3.992, 0.707], [5.993, 3.968, 2.128], [5.996, 5.997, 3.502], [3.99, 6.001, 4.898], [3.995, 3.99, 6.301], [5.997, 3.995, 7.724], [5.998, 6.001, 9.134], [3.996, 5.999, 10.536]]}}, "superlattice_before_relaxing": {"cell_A": [[7.99, 0.0, 0.0], [0.0, 7.99, 0.0], [0.0, 0.0, 32.631]], "symbols": ["Si", "Si", "Si", "Si", "Si", "Si", "Si", "Si", "Si", "Si", "Si", "Si", "Si", "Si", "Si", "Si", "Si", "Si", "Si", "Si", "Si", "Si", "Si", "Si", "Si", "Si", "Si", "Si", "Si", "Si", "Si", "Si", "Si", "Si", "Si", "Si", "Si", "Si", "Si", "Si", "Si", "Si", "Si", "Si", "Si", "Si", "Si", "Si", "Si", "Si", "Ge", "Ge", "Ge", "Ge", "Ge", "Ge", "Ge", "Ge", "Ge", "Ge", "Ge", "Ge", "Ge", "Ge", "Ge", "Ge", "Si", "Ge", "Ge", "Ge", "Ge", "Ge", "Ge", "Ge", "Ge", "Ge", "Ge", "Ge", "Ge", "Ge", "Si", "Si", "Ge", "Ge", "Ge", "Ge", "Ge", "Ge", "Ge", "Ge", "Si", "Ge", "Ge", "Ge", "Ge", "Ge"], "positions_A": [[7.99, 7.99, 0.658], [1.998, 7.99, 1.974], [1.998, 1.998, 3.29], [7.99, 1.998, 4.607], [7.99, 7.99, 5.923], [1.998, 7.99, 7.239], [1.998, 1.998, 8.555], [7.99, 1.998, 9.871], [7.99, 7.99, 11.187], [1.998, 7.99, 12.504], [1.998, 1.998, 13.82], [7.99, 1.998, 15.136], [7.99, 3.995, 0.658], [1.998, 3.995, 1.974], [1.998, 5.993, 3.29], [7.99, 5.993, 4.607], [7.99, 3.995, 5.923], [1.998, 3.995, 7.239], [1.998, 5.993, 8.555], [7.99, 5.993, 9.871], [7.99, 3.995, 11.187], [1.998, 3.995, 12.504], [1.998, 5.993, 13.82], [7.99, 5.993, 15.136], [3.995, 7.99, 0.658], [5.993, 7.99, 1.974], [5.993, 1.998, 3.29], [3.995, 1.998, 4.607], [3.995, 7.99, 5.923], [5.993, 7.99, 7.239], [5.993, 1.998, 8.555], [3.995, 1.998, 9.871], [3.995, 7.99, 11.187], [5.993, 7.99, 12.504], [5.993, 1.998, 13.82], [3.995, 1.998, 15.136], [3.995, 3.995, 0.658], [5.993, 3.995, 1.974], [5.993, 5.993, 3.29], [3.995, 5.993, 4.607], [3.995, 3.995, 5.923], [5.993, 3.995, 7.239], [5.993, 5.993, 8.555], [3.995, 5.993, 9.871], [3.995, 3.995, 11.187], [5.993, 3.995, 12.504], [5.993, 5.993, 13.82], [3.995, 5.993, 15.136], [0.022, 0.004, 16.525], [1.971, 0.001, 17.877], [1.992, 1.967, 19.272], [7.966, 1.993, 20.674], [7.986, 0.005, 22.1], [1.998, 0.005, 23.505], [1.994, 1.994, 24.921], [0.006, 1.966, 26.348], [7.986, 3.991, 16.502], [1.997, 3.995, 17.898], [1.992, 6.025, 19.272], [0.003, 5.996, 20.698], [7.99, 3.99, 22.095], [1.993, 3.991, 23.51], [1.993, 5.997, 24.92], [0.001, 6.024, 26.354], [3.972, 0.005, 16.525], [6.02, 0.027, 17.899], [5.996, 1.992, 19.294], [4.018, 1.989, 20.668], [3.999, 0.005, 22.101], [5.993, 0.0, 23.511], [5.999, 1.989, 24.928], [3.992, 1.993, 26.324], [4.0, 3.992, 16.501], [5.993, 3.968, 17.922], [5.996, 5.997, 19.296], [3.99, 6.001, 20.692], [3.995, 3.99, 22.095], [5.997, 3.995, 23.518], [5.998, 6.001, 24.928], [3.996, 5.999, 26.33], [0.022, 0.004, 27.749], [1.971, 0.001, 29.102], [1.992, 1.967, 30.497], [7.966, 1.993, 31.899], [7.986, 3.991, 27.727], [1.997, 3.995, 29.123], [1.992, 6.025, 30.497], [0.003, 5.996, 31.923], [3.972, 0.005, 27.75], [6.02, 0.027, 29.124], [5.996, 1.992, 30.519], [4.018, 1.989, 31.893], [4.0, 3.992, 27.726], [5.993, 3.968, 29.147], [5.996, 5.997, 30.521], [3.99, 6.001, 31.917]]}, "superlattice_after_relaxing": {"cell_A": [[7.99, 0.0, 0.0], [0.0, 7.99, 0.0], [0.0, 0.0, 32.631]], "symbols": ["Si", "Si", "Si", "Si", "Si", "Si", "Si", "Si", "Si", "Si", "Si", "Si", "Si", "Si", "Si", "Si", "Si", "Si", "Si", "Si", "Si", "Si", "Si", "Si", "Si", "Si", "Si", "Si", "Si", "Si", "Si", "Si", "Si", "Si", "Si", "Si", "Si", "Si", "Si", "Si", "Si", "Si", "Si", "Si", "Si", "Si", "Si", "Si", "Si", "Si", "Ge", "Ge", "Ge", "Ge", "Ge", "Ge", "Ge", "Ge", "Ge", "Ge", "Ge", "Ge", "Ge", "Ge", "Ge", "Ge", "Si", "Ge", "Ge", "Ge", "Ge", "Ge", "Ge", "Ge", "Ge", "Ge", "Ge", "Ge", "Ge", "Ge", "Si", "Si", "Ge", "Ge", "Ge", "Ge", "Ge", "Ge", "Ge", "Ge", "Si", "Ge", "Ge", "Ge", "Ge", "Ge"], "positions_A": [[7.985, 7.996, 0.675], [1.998, 7.997, 1.977], [1.999, 1.999, 3.297], [7.99, 1.999, 4.61], [7.991, 7.989, 5.924], [1.998, 7.99, 7.242], [1.998, 1.999, 8.558], [7.99, 1.999, 9.873], [7.991, 7.989, 11.184], [1.998, 7.988, 12.499], [1.994, 1.992, 13.814], [7.995, 1.966, 15.14], [7.991, 3.99, 0.663], [2.0, 3.988, 1.969], [1.999, 5.991, 3.285], [7.992, 5.991, 4.606], [7.991, 3.996, 5.926], [1.998, 3.995, 7.241], [1.998, 5.991, 8.558], [7.99, 5.991, 9.871], [7.989, 3.996, 11.19], [1.992, 3.998, 12.51], [1.994, 5.998, 13.827], [7.989, 6.024, 15.151], [3.999, 7.995, 0.673], [5.992, 7.991, 1.986], [5.991, 2.001, 3.294], [3.995, 1.999, 4.612], [3.995, 7.989, 5.924], [5.992, 7.989, 7.241], [5.992, 1.998, 8.557], [3.996, 2.0, 9.876], [3.995, 7.989, 11.185], [5.993, 7.99, 12.496], [5.998, 1.986, 13.823], [3.991, 1.991, 15.117], [3.993, 3.99, 0.649], [5.99, 3.995, 1.969], [5.991, 5.989, 3.293], [3.993, 5.991, 4.607], [3.994, 3.996, 5.926], [5.993, 3.996, 7.24], [5.992, 5.992, 8.557], [3.996, 5.99, 9.875], [3.997, 3.996, 11.2], [5.999, 3.996, 12.518], [5.997, 6.005, 13.826], [3.997, 6.0, 15.128], [0.022, 0.005, 16.498], [1.971, 0.002, 17.858], [1.992, 1.967, 19.254], [7.965, 1.993, 20.66], [7.985, 0.005, 22.092], [1.997, 0.005, 23.499], [1.993, 1.994, 24.92], [0.006, 1.966, 26.353], [7.985, 3.99, 16.472], [1.997, 3.995, 17.876], [1.992, 6.024, 19.254], [0.003, 5.996, 20.685], [7.99, 3.99, 22.086], [1.993, 3.99, 23.505], [1.993, 5.997, 24.92], [0.002, 6.024, 26.359], [3.971, 0.005, 16.496], [6.019, 0.028, 17.881], [5.996, 1.993, 19.278], [4.018, 1.989, 20.655], [4.0, 0.005, 22.092], [5.993, 0.0, 23.507], [5.999, 1.989, 24.929], [3.991, 1.993, 26.328], [4.0, 3.99, 16.469], [5.993, 3.967, 17.901], [5.995, 5.997, 19.279], [3.989, 6.001, 20.679], [3.996, 3.99, 22.086], [5.998, 3.995, 23.514], [5.999, 6.002, 24.929], [3.995, 5.998, 26.334], [0.023, 0.004, 27.757], [1.97, 0.001, 29.113], [1.991, 1.964, 30.512], [7.966, 1.992, 31.926], [7.987, 3.991, 27.737], [1.997, 3.995, 29.138], [1.991, 6.027, 30.512], [0.004, 5.998, 31.951], [3.971, 0.005, 27.758], [6.021, 0.028, 29.135], [5.997, 1.991, 30.535], [4.018, 1.985, 31.915], [3.999, 3.991, 27.736], [5.994, 3.967, 29.161], [5.998, 6.0, 30.537], [3.99, 6.005, 31.939]]}, "run_times": ["r²SCAN+rVV10 relaxation of a strained layer in VASP, 2 runs (4 to 32 atoms): 81 to 3,412 s each on 16 vCPUs (AMD EPYC).", "r²SCAN and HSE06 levels of a strained layer in VASP, 2 runs (4 to 32 atoms): 28 to 5,199 s each on 16 vCPUs (AMD EPYC, Intel Xeon).", "r²SCAN levels of a strained layer, without and with spin–orbit coupling, in VASP, 2 runs (4 to 32 atoms): 25 to 1,207 s each on 16 vCPUs (AMD EPYC).", "r²SCAN relaxation of the superlattice in VASP (96 atoms): 1,033 s on 60 vCPUs (AMD EPYC)."]}